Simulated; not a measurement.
{"formula": "GaAsO4", "space_group": "P3_121", "property": "point defect", "of": {"defect": "interstitial H"}, "method": {"name": "DD-RSH-CAM supercell at one k-point, with the atoms held where r²SCAN left them after a search in PBEsol, and corrected for its size", "program": "VASP 6.6.1, with our DFT code for the band gap and the permittivities, and pydefect 0.10.1 for the correction", "known_error": "This sort of defect wasn't checked systematically, but donors' levels deeper than 0.1 eV were 0.4 eV from measured ones on average, and anion vacancies' 0.2 eV."}, "notes": ["Charges from +1 to −1 were calculated, in a supercell of 72 atoms whose images lie 10.0 Å apart. There, at one mean-value k-point, away from Γ, VASP relaxed twelve defect structures with PBEsol, and then, with r²SCAN, the best at each charge that the defect held. A relaxation stops, often at its first step in the second functional, once it is predicted to gain under 4 meV more in the first or 8 meV in the second, and that gain is counted. One that runs out of steps may have up to 50 meV left. The size correction (after Kumagai and Oba) uses a static permittivity of 5.9 to 6.0 by axis.", "VASP then ran DD-RSH-CAM on four of the defect's structures and on the perfect cell, with the atoms held. Those are the states that were stable in r²SCAN or might become so, and the hybrid hasn't tested any other charge. The valence-band top is the perfect cell's highest level, moved by r²SCAN's step from its k-point to the true top, and the gap of 8.0 eV is DD-RSH-CAM's by our DFT code. DD-RSH-CAM's share of exact exchange falls from 100% at short range to 34% at long range, which is the inverse of the crystal's electronic permittivity, and is half way between at 0.4 Å.", "Only its likeliest places were calculated, so a lower one may have been missed. Only the nearest neighbours are listed, so longer bonds may be left out.", "In our tests on nine oxides of Zn, Cd or main-group metals, DD-RSH-CAM's gap was always wider than the measured one, by 0.7 eV on average. So this gap may be too wide, and levels may lie nearer one edge or both than is given.", "The remaining notes are on the crystal's structure and ground state.", "The gap in r²SCAN is typically 20 to 30% too narrow, by our tests."], "caution": "Some of these results are doubtful; see the notes after them.", "values": {"host_band_gap_eV": 7.95, "stable_charges": [1, 0, -1], "further_charges_may_be_stable": true, "transition_levels": [{"charges": "+1/0", "above_valence_band_eV": 6.48, "below_conduction_band_eV": 1.47}, {"charges": "0/-1", "above_valence_band_eV": 6.77, "below_conduction_band_eV": 1.18}]}, "structure": {"cell": {"a": 4.999, "c": 11.439}, "sites": [["Ga", "3a", 0.451, 0, "1/3"], ["As", "3b", 0.4491, 0, "5/6"], ["O", "6c", 0.0801, 0.6825, 0.2836], ["O", "6c", 0.1014, 0.7044, 0.7949]], "relaxed_in": "r²SCAN", "starting_structure": "a measured one from the Crystallography Open Database"}, "ground_state": {"method": "r²SCAN", "program": "our DFT code", "energy_above_hull_meV_per_atom": 0, "magnetic_order": "none"}, "notes_on_the_results": {"notes": ["As the Fermi level rises through the gap, the defect's charge goes from +1 to 0, then −1. (+1/0) lies 6.48 eV above the valence-band top and 1.47 eV below the conduction-band bottom. (0/−1) lies 6.77 eV above the valence-band top and 1.18 eV below the conduction-band bottom.", "Counting from the valence-band top, the study from r²SCAN's energies, in HSE06's gap of 5.4 eV, has (+1/0) at 3.77 eV. That puts (+1/0) 1.64 eV below HSE06's conduction-band bottom. That study's energy at a charge of 0 isn't plain r²SCAN's, whose self-interaction tends to spread a carrier. The trapped electron's energy is taken from its orbital, as calculated in the same structure without that carrier. Not all of that study's levels are settled.", "At a charge of +1, it has 1 O at 1.09 Å. At a charge of 0, with one unpaired electron and 81% of the atoms' spin on one As and two O, it has 1 O at 0.99 Å. At a charge of −1, it has 1 As at 1.52 Å.", "At a charge of −1, DD-RSH-CAM leaves a force of 1.2 eV/Å, net of any in the perfect cell, on an atom, so that state might gain up to some tenths of an eV by relaxing. With self-interaction taken out, the study in r²SCAN traps an electron 1.64 eV from the conduction-band bottom, at a charge of 0. Methods can differ by half an eV or more on such a carrier, even on one structure.", "No starting structure put a second electron into the first one's distortion, so a state with two may lie lower than any here, which would deepen its level or add one."]}, "run_times": {"this_property": ["Our DFT code, r²SCAN DFPT permittivity and Born charges with their ground state (18 atoms, 50 k-points, further k-points of its own for the field's response): 12 s on 16 vCPUs (AMD EPYC).", "Our DFT code, RPA@r²SCAN dielectric matrix at one q-point with its ground state (18 atoms, 4 k-points, 1,033 empty bands, 150 eV screening cutoff): 19 s on 16 vCPUs (AMD EPYC).", "Our DFT code, DD-RSH-CAM single point (18 atoms, 36 k-points): 49 s on 16 vCPUs (AMD EPYC).", "Our DFT code, r²SCAN single point (18 atoms, 50 k-points): 8 s on 4 vCPUs (AMD EPYC 9R45).", "Our DFT code, HSE06 single point (18 atoms, 36 k-points): 29 s on 16 vCPUs (AMD EPYC).", "Our DFT code, r²SCAN single point with band energies (18 atoms, 72 k-points, bands at 4 k-points): 12 s on 4 vCPUs (Intel Xeon 6975P-C).", "Our DFT code, r²SCAN DFPT Γ-point phonons, permittivity and Born charges with their ground state (18 atoms, 50 k-points, further k-points of its own for the field's response): 1.8 min on 4 vCPUs (Intel Xeon 6975P-C).", "pydefect, finite-size charge corrections, 19 runs: 2 to 3 s each on 4 vCPUs, summing to 43 s.", "Its runs, timed or not, include those on the perfect crystal, and the semilocal search for the defect's structures."]}}